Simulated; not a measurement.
{"formula": "Cu2CdGeTeS3", "space_group": "Cm", "property": "refractive index and optical absorption", "method": {"name": "r²SCAN by independent particles, moved to HSE06's gap, without excitons, local fields, phonons or spin–orbit coupling", "program": "dft", "known_error": "In our tests on 54 crystals with direct gaps over 1.2 eV, it missed the refractive index measured below the gap by 3% on average, while Abbe numbers were about a quarter too high, and absorption near the edge was often only half the measured."}, "notes": ["The onsets share the error of HSE06's gap. In our tests on 80 compounds of Cu or Ag, HSE06 missed the measured gap by 0.35 eV on average, and was usually too narrow.", "The remaining notes are on the crystal's structure and ground state.", "r²SCAN puts Cu's and Ag's filled d levels too high, so such a compound's gap is typically 0.6 to 1.1 eV too narrow, and can close."], "caution": "Some of these results are doubtful; see the notes after them.", "structure": {"cell": {"a": 8.033, "b": 7.992, "c": 6.672, "beta": 125.58}, "sites": [["Cu", "4b", 0, 0.2234, 0], ["Cd", "2a", 0.4881, 0, 0.4547], ["Ge", "2a", 0.9656, 0, 0.4669], ["Te", "2a", 0.3575, 0, 0.7596], ["S", "2a", 0.8784, 0, 0.7346], ["S", "4b", 0.3474, 0.2754, 0.2073]], "relaxed_in": "r²SCAN", "starting_structure": "a calculated one from the Open Quantum Materials Database"}, "values": {"refractive_index_at_long_wavelengths": 2.89, "electronic_permittivity": 8.35, "refractive_index_at_589_nm": 3.26, "refractive_index_at_589_nm_by_polarisation": {"along b": 3.1, "along a": 3.24, "perpendicular to the ab plane": 3.42}, "birefringence_at_long_wavelengths": 0.171, "birefringence_at_589_nm": 0.316, "abbe_number": null, "onset_of_direct_absorption_at_1_per_μm_eV": 1.3, "onset_above_band_gap_eV": 0.09, "onset_of_direct_absorption_at_10_per_μm_eV": 2.15, "direct_absorption_at_589_nm_per_μm": 9.6, "efficiency_of_an_ideal_solar_cell_0.5_μm_thick_by_direct_absorption_percent": 30.5}, "ground_state": {"method": "r²SCAN", "program": "dft", "energy_above_hull_meV_per_atom": 41, "magnetic_order": "none"}, "notes_on_the_results": {"notes": ["Every transition is moved up by 0.70 eV, which makes the least direct gap 1.21 eV, as in HSE06. That is also its band gap.", "The transition across r²SCAN's least direct gap, at Γ, is weak: its Kane energy 2|p|²/m is 0.99 eV, as a mean over polarisations. The first transition at that point whose mean Kane energy is 1 eV or more lies 0.08 eV higher.", "Some polarisation reaches 1 per μm at 1.23 eV, and at 1.39 eV all of them do, a spread of 0.16 eV. The first polarisation lies along b and the last at 23° from a, 90° apart.", "Up to 8 eV, the mean ε₂, smoothed, has peaks of 6.1 at 2.7 eV, 8.7 at 4.7 eV and 8.7 at 6.3 eV.", "Light of 589 nm lies above the direct gap, so the index there is the real part of a complex one, which we haven't tested and which can change fast with the wavelength. The mean index rises by 0.1451 from 656 to 486 nm, for an Abbe number of 15.5, which doesn't count, since the crystal absorbs at or near those wavelengths.", "Sunlight (AM1.5G) offers 39.7 mA/cm² above the band gap of 1.21 eV, of which a film 500 nm thick on a mirror, with no reflection at its front, absorbs 36.4. With only the radiative loss of a perfect absorber with that gap, a film's efficiency would be 30.5%. That is as uncertain as the absorption near the edge.", "The shift exceeds the gap that it corrects, so the strength of the absorption near the edge is uncertain. If p, d or f levels of Te form a band edge, spin–orbit coupling mixes them, which can brighten a weak or forbidden transition, though not one that parity forbids, and can shrink the spread between polarisations.", "Spin–orbit coupling, which is left out, narrows the least direct gap by 0.05 eV, and may move the onsets by as much."]}, "run_times": {"this_property": ["HSE06 single point with band energies (8 atoms, 80 k-points, bands at 2 k-points): 35 s on 16 vCPUs (AMD EPYC).", "r²SCAN single point with independent-particle optics, 2 runs (8 atoms, 200 k-points): 32 s (1 k-point for the optics, 13 empty bands) and 8.0 min (34 empty bands) on 4 vCPUs (AMD EPYC).", "Together these used 43 vCPU-minutes."]}}